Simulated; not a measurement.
{"formula": "YCu4P3", "space_group": "P4/nmm", "property": "relaxed structure and formation energy", "method": {"name": "r²SCAN", "program": "dft", "known_error": "On compounds other than oxides and halides in our tests, it missed measured formation enthalpies by 0.06 eV per atom and volumes by 1.6% on average. Its competing phases and elements may have used any of our builds. Put on one zero, their energies agreed within 0.13 meV per atom in nine of ten, but about one magnetic run in fifty ended in another state."}, "notes": ["A learned potential took the relaxation's first steps, and DFT finished it. No distortion of lower symmetry was looked for, except any that an order of spins or orbitals brings, so the crystal may be unstable against one.", "The hull is built from a list of measured and predicted phases of these elements, in the same method. Most of those were relaxed by a learned potential and then loosely by DFT, which in a few left the potential's cell as it was.", "In our tests the cohesive energies of 22 transition metals missed by 0.4 eV per atom on average, and a compound carries its elements' errors in proportion.", "The states at the Fermi level are averaged over about 0.1 eV.", "A label such as P1 counts that element's sites, in the structure's order.", "The formation energy is relative to hcp Y (ferromagnetic in r²SCAN, unlike the real metal; the moments lower that metal by about 40 meV per Y atom), fcc Cu and black P (measured enthalpies usually start from red P or else from white P, which lies higher).", "Our list of phases has no other structure of this formula, so none was compared."], "values": {"formation_energy_eV_per_atom": -0.508, "energy_above_hull_meV_per_atom": 61, "cohesive_energy_eV_per_atom": 4.24, "band_gap_eV": 0.0, "states_at_fermi_level_per_eV_per_atom": 0.14, "unenhanced_sommerfeld_coefficient_mJ_per_K2_per_mol_of_atoms": 0.32, "density_g_per_cm3": 6.2, "volume_Å3_per_atom": 14.6, "magnetic_order": "none", "dimensions_of_bonding": 3, "is_polar": false, "nearest_neighbours_Å": {"P–P": 2.22, "Cu–P": 2.35, "Y–P": 2.97}, "neighbours": {"Y": "9 P (4 at 2.97, 4 at 3.14 and 1 at 3.16 Å) and 8 Cu (4 at 3.03 and 4 at 3.14 Å)", "Cu": "4 P (2 at 2.35, 1 at 2.38 and 1 at 2.44 Å), 3 Cu (2 at 2.58 and 1 at 2.61 Å) and 2 Y at 3.03 and 3.14 Å [CuP₄ tetrahedron, angles 99 to 117°; 2 more Cu at 3.10 Å]", "P1": "8 Cu (4 at 2.38 and 4 at 2.44 Å) and 1 Y at 3.16 Å", "P2": "1 P at 2.22 Å, 4 Cu at 2.35 Å and 4 Y (2 at 2.97 and 2 at 3.14 Å)"}, "lowest_mixture_of_other_formulas": [{"formula": "YCu2P2", "space_group": "P-3m1", "share_of_atoms": 0.625, "formation_energy_eV_per_atom": -0.837, "structure_is_from": "Alexandria"}, {"formula": "Cu2P", "space_group": "Fm-3m", "share_of_atoms": 0.375, "formation_energy_eV_per_atom": -0.123, "structure_is_from": "Alexandria"}], "energy_above_that_mixture_meV_per_atom": 61}, "structure": {"origin_choice": 2, "cell": {"a": 5.68, "c": 7.24}, "sites": [["Y", "2c", 0.25, 0.25, 0.0319], ["Cu", "8j", 0.0226, 0.0226, 0.6786], ["P", "2c", 0.25, 0.25, 0.4688], ["P", "4f", 0.75, 0.25, 0.1535]], "relaxed_in": "r²SCAN", "before_relaxation": {"source": "a calculated one, made by putting other elements into a structure from the Materials Project or the Crystallography Open Database and relaxing it with the learned potential PET-OMat", "space_group": "P4/nmm", "origin_choice": 2, "cell": {"a": 5.711, "c": 7.255}, "sites": [["Y", "2c", 0.25, 0.25, 0.0269], ["Cu", "8j", 0.0205, 0.0205, 0.6809], ["P", "2c", 0.25, 0.25, 0.4706], ["P", "4f", 0.75, 0.25, 0.1531]]}}, "notes_on_the_results": {"notes": ["Through its 9 P, Y shares faces with 4 Y and 4 Cu, edges with 4 Y and 4 Cu, and corners with 20 Cu. Through its 4 P, Cu shares a face with 1 Y, edges with 1 Y and 5 Cu, and corners with 5 Y and 10 Cu (Cu–P–Cu 101 to 166°).", "The relaxed crystal is itself among the listed phases, one built by analogy with a form of LaCu₄P₃.", "No lower state came from starting with parallel spins.", "Its electrons could fill whole bands, but these overlap the next by at least 0.97 eV."]}, "run_times": {"relaxation_and_ground_state": ["The learned potential PET-MAD, first guess at the structure, which DFT may not use (16 atoms): 18 s on 4 vCPUs (AMD EPYC).", "r²SCAN single point, 2 runs (16 atoms): 17 s (360 k-points) and 22 s (36 k-points, spin-polarised) on 4 vCPUs.", "r²SCAN single point, 2 runs (16 atoms, 150 k-points, light settings): 4 s and 7 s (spin-polarised) on 16 vCPUs (AMD EPYC).", "r²SCAN single point (16 atoms, 150 k-points, spin-polarised, light settings): 3 s on one H100 GPU.", "r²SCAN relaxation, 2 runs (16 atoms): 19 s (245 k-points, 6 steps) and 21 s (360 k-points, 4 steps) on 4 vCPUs (AMD EPYC 9R45).", "r²SCAN single point with band energies (16 atoms, 192 k-points, bands at 100 k-points): 24 s on 4 vCPUs (AMD EPYC 9R45).", "Together these used 11 vCPU-minutes and 3 s of an H100."]}}